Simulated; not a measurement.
{"formula": "K6NaF8", "space_group": "P-31m", "property": "magnetic ground state among collinear orders", "method": {"name": "r²SCAN", "program": "dft", "known_error": "On oxides and halides that come out as metals without a U in our tests, it told rightly whether a magnet has a net moment or is an antiferromagnet in 25 of 44, and gave moments to 32 of 38 that have no magnetic order. Its competing phases and elements may have used any of our builds. Put on one zero, their energies agreed within 0.13 meV per atom in nine of ten, but about one magnetic run in fifty ended in another state."}, "notes": ["The moments are spins alone, and a site's is that within a sphere whose radius is about 0.4 of its atom's shortest bond.", "A label such as F1 counts that element's sites, in the structure's order.", "r²SCAN can give a metal moments that are too large, or that the real one lacks, and can choose the wrong order."], "caution": "Some of these results are doubtful; see the notes after them.", "values": {"magnetic_order": "ferromagnetic", "kind_of_order_is_decided_in_this_method": false, "net_moment_μB_per_formula_unit": 1.0, "magnetisation_T": 0.043, "site_moments_μB": {"F1": 0.16, "F2": 0.12}, "spin_polarisation_at_fermi_level_percent": -100, "whole_band_gap_of_the_insulating_spin_eV": 7.13, "list_of_orders": [{"order": "parallel spins", "energy_meV_per_magnetic_atom": 0}, {"order": "spins opposed in 1/3 of the F1–F1 pairs at 4.40 Å and all at 5.38 Å", "energy_meV_per_magnetic_atom": 1.9}, {"order": "spins opposed in 2/3 of the F1–F1 pairs at 4.40 Å and all at 5.38 Å", "energy_meV_per_magnetic_atom": 2.1}, {"order": "spins opposed in none of the F1–F1 pairs at 4.40 Å and half at 5.38 Å", "energy_meV_per_magnetic_atom": 2.4}]}, "structure": {"cell": {"a": 7.63, "c": 5.382}, "sites": [["K", "6k", 0.3719, 0, 0.2782], ["Na", "1a", 0, 0, 0], ["F", "2d", "1/3", "2/3", 0.5], ["F", "6k", 0.275, 0, 0.7959]], "relaxed_in": "r²SCAN", "starting_structure": "a calculated one from the Alexandria database"}, "ground_state": {"method": "r²SCAN", "program": "dft", "energy_above_hull_meV_per_atom": 75}, "notes_on_the_results": {"notes": ["By their coarse meshes of k-points, the list's energies can be several meV off.", "The polarisation is averaged over about 0.1 eV, and is negative since it favours the minority spin.", "The magnetic order is undecided, since the lowest states are too close to rank with confidence. One of them has opposed spins and no net moment, and the values are for another.", "No state is clearly lower than this one, of those found from ten collinear starts. The list's distances and energies, per F, are from rougher runs with fewer k-points, on the structure relaxed from parallel spins. With the two compared states relaxed and with the full k-points, the best other state (spins opposed in 2/3 of the pairs at 4.40 Å and all at 5.38 Å) lies within 0.1 meV per F of it. The list leaves out further states, from +4.8 up. One rougher run, whose opposed spins are slight within the atomic spheres, ended 1.5 meV per F above parallel spins, and isn't counted among the other states.", "The ground state's Fermi level lies less than 0.1 eV below a gap of about 6.8 eV, with 1 hole between them for every 15 atoms. It is a half-metal, with its gap in the majority spin. The crystal's carriers and moments are those of holes in its anions' p bands. A functional without exact exchange spreads such holes too far, and so can a hybrid on the same symmetric structure. A real crystal would probably trap them, on single anions or in bonds between two, and not be a magnetic metal."]}}